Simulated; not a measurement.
{"formula": "CsCdGaF6", "space_group": "Imma", "property": "refractive index and optical absorption", "method": {"name": "r²SCAN by independent particles, moved to HSE06's gap, without excitons, local fields, phonons or spin–orbit coupling", "program": "dft", "known_error": "In our tests on 54 crystals with direct gaps over 1.2 eV, it missed the refractive index measured below the gap by 3% on average, while Abbe numbers were about a quarter too high, and absorption near the edge was often only half the measured."}, "notes": ["The onsets rest on HSE06's gap, which is too narrow in such halides, and leave out excitons, which lower a real edge and so take back part of that error. In our tests on five, that gap lay from 1.5 eV under the measured edge of absorption to 0.3 above it.", "The remaining notes are on the crystal's structure and ground state.", "The gap of a halide in r²SCAN is typically 25 to 35% too narrow, by our tests."], "values": {"refractive_index_at_long_wavelengths": 1.48, "electronic_permittivity": 2.18, "refractive_index_at_589_nm": 1.48, "birefringence_at_long_wavelengths": 0.002, "birefringence_at_589_nm": 0.002, "abbe_number": 83, "onset_of_direct_absorption_at_1_per_μm_eV": 7.38, "onset_above_band_gap_eV": 1.18, "onset_of_direct_absorption_at_10_per_μm_eV": 7.92, "direct_absorption_at_589_nm_per_μm": 0, "efficiency_of_an_ideal_solar_cell_0.5_μm_thick_by_direct_absorption_percent": 0.0}, "structure": {"cell": {"a": 7.57, "b": 7.656, "c": 10.406}, "sites": [["Cs", "4e", 0, 0.25, 0.606], ["Cd", "4a", 0, 0, 0], ["Ga", "4c", 0.25, 0.25, 0.25], ["F", "4e", 0, 0.25, 0.2719], ["F", "4e", 0, 0.25, 0.9005], ["F", "16j", 0.2336, 0.0769, 0.1231]], "relaxed_in": "r²SCAN", "starting_structure": "a calculated one from the Alexandria database"}, "ground_state": {"method": "r²SCAN", "program": "dft", "energy_above_hull_meV_per_atom": 0, "magnetic_order": "none"}, "notes_on_the_results": {"notes": ["Every transition is moved up by 1.35 eV, which makes the least direct gap 6.20 eV, as in HSE06. That is also its band gap.", "The transition across r²SCAN's least direct gap, at Γ, is forbidden or nearly so: its Kane energy 2|p|²/m is under 0.01 eV. The first transition at that point whose mean Kane energy is 1 eV or more lies 1.30 eV higher.", "Direct absorption that is under 1 per μm, but can still matter in a thick piece, begins at the least direct gap of 6.20 eV.", "Some polarisation reaches 1 per μm at 7.35 eV, and at 7.50 eV all of them do, a spread of 0.15 eV. By axis, it is first reached at 7.35 eV along a, 7.50 eV along b and 7.47 eV along c.", "Up to 13 eV, the mean ε₂, smoothed by 0.1 eV, has peaks of 0.99 at 8.7 eV and 1.3 at 11.6 eV."]}, "run_times": {"this_property": ["HSE06 single point with band energies (18 atoms, 16 k-points, bands at 3 k-points): 14 s on 16 vCPUs (AMD EPYC).", "r²SCAN single point with independent-particle optics (18 atoms, 4×4×4 k-mesh, 146 bands, k·p interpolation between the k-points): 48 s on 4 vCPUs (AMD EPYC).", "r²SCAN single point with independent-particle optics (18 atoms, 4×4×4 k-mesh, 1 k-point for the optics, 38 empty bands): 20 s on 4 vCPUs (AMD EPYC).", "Together these used 8.3 vCPU-minutes."]}}